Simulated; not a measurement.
{"what": "the Si 2p and O 1s XPS lines at a defect", "defect": "a dangling bond on Si, backed by three Si (a centre of the Pb family)", "place": "0.9 Å into the Si from interface 2, Si(110) under SiO₂", "stack": "SiO₂ on Si(110)", "series": ["XPS lines: the dangling bonds of one stack, in a stack of SiO₂ on Si(110)", "XPS lines: the dangling bond left at site 125 in a stack of SiO₂ on Si(110), and in stacks of the same bonding, by the channel's share of Ge"], "model": "The clean cell has 231 atoms and is 10.9 × 11.5 Å in the plane. It repeats 19 Å of Si and 12 Å of amorphous SiO₂, with no vacuum. In the plane the Si has r²SCAN's lattice constant (a = 5.444 Å). The film is one small, fully bonded network of about 2.3 g/cm³, which stands in for the glass. The channel's atoms with one, two and three bonds to O number 10, 1 and 0 at interface 1, and 10, 0 and 0 at interface 2. The cell is one of 48 networks that were annealed by switching bonds under a model of springs, with six H atoms on chosen sorts of site. The learned potential PET-MAD relaxed the lowest, and r²SCAN chose among eight for a low energy, a clean gap, a small field in the channel and a usual density. The cell was aged until 47 anneals and pushes with PET-MAD proposed nothing that r²SCAN put 0.01 eV lower. r²SCAN then relaxed its atoms and its period. A real interface has many local structures, and this is only one.", "method": "XPS binding energies by ΔSCF in VASP 6.6.1, with plane waves to 420 eV and PAW potentials, in the screened hybrid HSE06, the meta-GGA r²SCAN and the GGA PBEsol, each self-consistent. A binding energy is the total energy with one core electron taken from one atom, less the ground state's, with the atoms held. The valence electrons relax about the hole. The hole is spherical and has no spin, and the other core electrons are frozen, so there are no multiplets, spin–orbit splittings, satellites or widths. The structures were relaxed beforehand in our DFT code's HSE06. The runs have the one k-point (¼, ¼, ¼). The electron leaves the cell, and the hole's periodic images are removed by this study's own solution of Komsa and Pasquarello's model, with the layers' calculated optical permittivities. That leaves a lone hole at its nearest interface, with the thick layer on each side going on for ever, and with any layer of under 8.5 Å between them as it is. No layer has free carriers. The defect has the lowest form that a search found near its site, from starts that were built by rule or proposed by learned potentials. It's named as it was built, and its bonds show what it became. Only a few of the added and near atoms have a hole. Most near ones were picked for a bond to an added atom or for the largest change of their potential in our DFT code, so they aren't typical. Each charge has the spin that a search for lower electronic states found in our DFT code, and keeps it with the hole. Of the charges that stayed at the defect, those given are up to three that HSE06 has lowest as the Fermi level crosses the gap of Si, with the one at its top, and the neutral one of a bare O vacancy. None under −4 was tried, and those over +4 only for some impurities and added protons. The defect's own images are removed by that model too, with static permittivities, and its cell is lined up with the clean stack at the far atoms. The PAW files are H, O and Si_GW. VASP's warning from BRMIX comes once, as a charged cell's run starts from neutral atoms' densities, and is harmless there. Where mixing didn't settle, a run went on by direct minimisation, and any error from FEXCP is that first try's.", "known_errors": "Against measurements, this study's HSE06 values (r²SCAN's at metals) were off on average by 0.32 eV (28.4%) in 55 shifts of atoms at interfaces or defects (with the right sign in 50 of the 51 of 0.3 eV or more), 0.33 eV (12.1%) in 16 shifts between layers (with the right sign in 16 of the 16 of 0.3 eV or more) and 0.42 eV (42% of a typical shift of 1 eV) in 38 lines counted from another element's or from a metal's Fermi level. Our marks are 25% with nine right signs in ten for each of the first two groups, and 0.5 eV for the third. By those, the first misses. Without GeO₂'s values, whose miss led us to change Ge's PAW file, the first group was 0.29 eV (26.6%) off, and the first misses. 49 more measured values have no calculated one. A measured peak's assignment to a bonding is itself often inferred, and some were measured on another shell, as Ga's and Ge's 3d. Of the shifts in the first two groups, Si's 36 were 0.20 eV (10.8%) off; O's 12 were 0.50 eV (32.1%) off. As a test of the frozen core, HSE06's shifts between gas molecules were set against all-electron ΔSCF in PySCF: Si 2p was, on average over 5 shifts, 0.26 eV (12%) too large; O 1s was, on average over 15 shifts, 0.02 eV (1%) off. In r²SCAN, a cell of twice the area moved six shifts in three clean stacks by up to 0.04 eV (4% of a shift of 1 eV), and a 4 × 4 mesh of k-points by up to 0.01. A shift between two layers includes this model's interface dipole. Its error can only be judged from the band offsets, which have the functional's own error too. In our DFT code's HSE06 its barrier for holes from Si into amorphous SiO₂, as a mean over its interfaces, is 0.91 eV (20%) under the median of 4 laboratories' measurements. Over this study's defects the size checks average 0.02, 0.03 and 0.07 eV at charges 0, ±1 and ±2 (about 9, 3 and 6% of the initial-state changes), though far-reaching forms have none. At ±3 and ±4, where few have one, the correction for the defect's images averages 0.4 eV (25%). No higher charge has one, so those are the least sure. ", "notes": ["An unpaired electron splits the lines of the atoms that it lies on, and the values are of the mean.", "No value is given where it wasn't run, as r²SCAN's hole had drawn electrons into an empty level. That is so in HSE06 for Si2 in charge +1 and Si2 in charge 0.", "No value is given where the hole pulls an empty level under the filled ones, and draws electrons into it, which sudden photoemission need not do. That is so in r²SCAN and PBEsol for Si2 in charge +1 and Si2 in charge 0.", "No value is given where the far atoms' levels don't move as a lone hole would move them, so that its images can't be removed. That is so in r²SCAN and PBEsol for O231 in charge +1."], "conventions": "A shift is positive where the binding energy is higher, and counts from a layer's mean line in the clean stack: Si 2p from that of the Si and O 1s from that of the amorphous SiO₂. A mean line is that of the layer's regular inner atoms, with their mean initial state and the mean screening of up to three of them. A shift's initial-state part is that of the core's Kohn–Sham level in the ground state, and its final-state part is the rest, which comes from how the hole is screened. Each binding energy is calculated as a difference from the same line in a gas, and put on an absolute scale by the measured Si 2p at 107.3 eV in SiH₄ (as given in Ozaki, arXiv:1607.05544, 2016) and O 1s at 539.9 eV in H₂O (as given in Huang, J. Chem. Theory Comput., 20, 7990, 2024). A shift uses no measured value. The valence edge of Si is its bulk's, at the layer's middle in the clean stack, in each functional's own bands, and a crystal's includes spin–orbit coupling. Its distance from this cell's last filled level is our DFT code's, with r²SCAN's for PBEsol. A measurement from the Fermi level is higher by that level's height over the edge. An IAO charge is an atom's charge in our DFT code's intrinsic atomic orbitals, in HSE06, without the hole. Atoms keep their numbers in the clean stack. A depth counts from the plane that divides two layers, which an interface's own atoms can lie on either side of. Both interfaces are Si(110) under SiO₂. Added atoms follow the last. A change is an atom's binding energy with the defect, less its own in the clean stack. Places in Å count from the defect's centre, with z across the layers. A size check is what a cell of twice the area, relaxed again, would add to a line's initial-state part, going by the potential at that atom in our DFT code's HSE06. The values don't include it.", "mean_lines_of_the_clean_stack": [{"line": "Si 2p", "layer": "Si", "inner_atoms": 72, "of_which_a_hole_counts_in_the_mean": 1, "shift_eV": "the zero", "Si 2p binding energy from the valence edge of Si, eV": {"HSE06": 99.14, "r²SCAN": 99.28, "PBEsol": 99.59}, "standard_deviation_of_their_initial_state_shifts_in_PBEsol_eV": 0.04, "slope_of_the_layer's_initial_state_shifts_along_z_in_PBEsol_eV_per_nm": 0.02, "part of the line that is screening by the other layers, in the continuum model, eV": 0.02}, {"line": "Si 2p", "layer": "amorphous SiO₂", "inner_atoms": 17, "of_which_a_hole_counts_in_the_mean": 3, "shift_eV": {"HSE06": 3.9, "r²SCAN": 4.02, "PBEsol": 3.65}, "Si 2p binding energy from the valence edge of Si, eV": {"HSE06": 103.04, "r²SCAN": 103.3, "PBEsol": 103.24}, "standard_deviation_of_their_initial_state_shifts_in_PBEsol_eV": 0.13, "slope_of_the_layer's_initial_state_shifts_along_z_in_PBEsol_eV_per_nm": 0.04, "part of the line that is screening by the other layers, in the continuum model, eV": -0.26}, {"line": "O 1s", "layer": "amorphous SiO₂", "inner_atoms": 34, "of_which_a_hole_counts_in_the_mean": 3, "shift_eV": "the zero", "O 1s binding energy from the valence edge of Si, eV": {"HSE06": 532.06, "r²SCAN": 532.38, "PBEsol": 532.55}, "standard_deviation_of_their_initial_state_shifts_in_PBEsol_eV": 0.11, "slope_of_the_layer's_initial_state_shifts_along_z_in_PBEsol_eV_per_nm": 0.04, "part of the line that is screening by the other layers, in the continuum model, eV": -0.22}], "the_same_atoms_in_the_clean_stack": [{"atom": "Si2", "place": "0.9 Å into the Si from interface 2", "bonds_angstrom": {"H125": 1.484, "Si24": 2.312, "Si10": 2.344, "Si5": 2.347}, "iao_charge": -0.02, "Si 2p shift, eV": {"HSE06": -0.25, "r²SCAN": -0.23, "PBEsol": -0.26}, "parts_of_PBEsol's_shift_eV": {"initial_state": -0.58, "final_state": 0.32}}, {"atom": "O231", "place": "0.9 Å into the amorphous SiO₂ from interface 2", "bonds_angstrom": {"Si145": 1.629, "Si5": 1.667}, "bond_angles_degrees": [127], "iao_charge": -0.9, "O 1s shift, eV": {"HSE06": -1.01, "r²SCAN": -1.02, "PBEsol": -1.03}, "parts_of_PBEsol's_shift_eV": {"initial_state": 0.03, "final_state": -1.06}}], "with_the_defect": [{"charge": "+1", "net_spin_moment_mu_B": 0, "Fermi levels at which our DFT code's HSE06 has it lowest of the charges that stayed at the defect, in eV over the valence edge of Si where that layer comes nearest, in a gap of 1.13 eV": [0.0, 0.16], "place": "1.1 Å into the Si from interface 2", "atoms_with_a_hole": [{"atom": "Si2", "which": "0.0 Å from the defect's centre", "place": "1.1 Å into the Si from interface 2", "bonds_angstrom": {"Si24": 2.286, "Si5": 2.33, "Si10": 2.335}, "bond_angles_degrees": [118, 118, 120], "iao_charge": 0.14, "size_check_eV": 0.03}, {"atom": "O231", "which": "3.3 Å from the defect's centre", "place": "0.9 Å into the amorphous SiO₂ from interface 2", "bonds_angstrom": {"Si145": 1.638, "Si5": 1.648}, "bond_angles_degrees": [128], "iao_charge": -0.89, "O 1s shift, eV": {"HSE06": -0.54}, "change_eV": {"HSE06": 0.47}, "size_check_eV": 0.02}], "near_atoms_angstrom": {"Si2": [0.0, 0.0, 0.0], "Si24": [-1.57, 0.01, 1.66], "Si5": [1.03, -2.02, -0.52], "Si10": [1.04, 2.02, -0.52], "O198": [1.49, 2.04, -2.11], "O231": [1.52, -2.04, -2.09], "O185": [0.53, 0.0, -3.38], "Si16": [2.58, -1.9, 1.33], "Si34": [-0.07, 0.01, 3.48], "Si21": [2.59, 1.92, 1.34], "O173": [-2.74, -1.84, -1.47], "Si18": [-2.87, 1.95, 1.56], "Si153": [0.6, 1.59, -3.41], "Si145": [0.66, -1.6, -3.41], "Si14": [-2.88, -1.93, 1.65], "Si6": [-0.33, -3.93, -0.29], "Si12": [-0.27, 3.95, -0.29]}, "PBEsol's initial-state changes of the near atoms' lines, with no hole, eV": {"Si2 2p": 1.38, "Si24 2p": 0.56, "Si5 2p": 0.54, "Si10 2p": 0.58, "O198 1s": 0.44, "O231 1s": 0.44, "O185 1s": 0.41, "Si16 2p": 0.41, "Si34 2p": 0.47, "Si21 2p": 0.42, "O173 1s": 0.36, "Si18 2p": 0.34, "Si153 2p": 0.35, "Si145 2p": 0.37, "Si14 2p": 0.32, "Si6 2p": 0.37, "Si12 2p": 0.41}}, {"charge": "0", "net_spin_moment_mu_B": 1, "hirshfeld_spins_in_dft's_HSE06": {"Si2": 0.54}, "Fermi levels at which our DFT code's HSE06 has it lowest of the charges that stayed at the defect, in eV over the valence edge of Si where that layer comes nearest, in a gap of 1.13 eV": [0.16, 1.13], "place": "0.9 Å into the Si from interface 2", "atoms_with_a_hole": [{"atom": "Si2", "which": "0.0 Å from the defect's centre", "place": "0.9 Å into the Si from interface 2", "bonds_angstrom": {"Si24": 2.294, "Si5": 2.327, "Si10": 2.329}, "bond_angles_degrees": [114, 114, 116], "iao_charge": -0.12, "size_check_eV": 0.0}, {"atom": "O231", "which": "3.3 Å from the defect's centre", "place": "0.9 Å into the amorphous SiO₂ from interface 2", "bonds_angstrom": {"Si145": 1.63, "Si5": 1.665}, "bond_angles_degrees": [127], "iao_charge": -0.9, "O 1s shift, eV": {"HSE06": -1.01, "r²SCAN": -1.03, "PBEsol": -1.05}, "parts_of_PBEsol's_shift_eV": {"initial_state": 0.03, "final_state": -1.08}, "change_eV": {"HSE06": 0.0, "r²SCAN": -0.01, "PBEsol": -0.02}, "parts_of_PBEsol's_change_eV": {"initial_state": 0.0, "final_state": -0.02}, "size_check_eV": 0.0}], "near_atoms_angstrom": {"Si2": [0.0, 0.0, 0.0], "Si24": [-1.35, 0.0, 1.86], "Si5": [1.2, -1.98, -0.28], "Si10": [1.21, 1.97, -0.29], "O198": [1.67, 2.03, -1.89], "O231": [1.7, -2.05, -1.87], "O185": [0.76, -0.01, -3.23], "O173": [-2.59, -1.87, -1.26], "Si153": [0.8, 1.59, -3.19], "Si145": [0.85, -1.6, -3.18], "Si34": [0.09, 0.0, 3.67], "Si21": [2.78, 1.92, 1.53], "Si16": [2.77, -1.93, 1.52], "Si18": [-2.67, 1.92, 1.78], "Si14": [-2.69, -1.92, 1.88], "O174": [-2.85, 2.02, -1.53], "O218": [-0.67, -2.12, -3.11]}, "PBEsol's initial-state changes of the near atoms' lines, with no hole, eV": {"Si2 2p": 0.25, "Si24 2p": 0.05, "Si5 2p": 0.02, "Si10 2p": 0.05, "O198 1s": 0.0, "O231 1s": 0.0, "O185 1s": 0.02, "O173 1s": 0.04, "Si153 2p": -0.01, "Si145 2p": 0.0, "Si34 2p": 0.03, "Si21 2p": 0.02, "Si16 2p": 0.01, "Si18 2p": 0.0, "Si14 2p": 0.0, "O174 1s": 0.01, "O218 1s": -0.01}}], "median minutes for one hole on 32 CPUs, with each functional starting from the last one's orbitals": {"PBEsol": 3.4, "r²SCAN": 4.3, "HSE06": 13.1}, "run_times": ["single points of the ground state in VASP, in PBEsol, then r²SCAN, then HSE06, 3 runs (230 to 231 atoms): 1,434 to 3,698 s each on 32 vCPUs (AMD EPYC).", "single points with a core hole in VASP, in PBEsol, then r²SCAN, then HSE06, 11 runs (230 to 231 atoms): 803 to 2,415 s each on 32 vCPUs (AMD EPYC, Intel Xeon).", "single points with a core hole in VASP, in PBEsol, then r²SCAN, 2 runs (230 atoms): 721 to 999 s each on 32 vCPUs (AMD EPYC)."]}